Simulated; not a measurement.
{"formula": "Pu3Br3F5", "space_group": "P-62m", "property": "band gap", "method": {"name": "HSE06, without phonons or spin–orbit coupling", "program": "dft"}, "notes": ["HSE06 exaggerates a metal's splitting of the spins, and can make a half-metal of one that really has no such gap, or no moments.", "The calculation keeps the crystal's symmetry, so it could miss a gap that needs orbitals or charges to order, or atoms to pair.", "The remaining notes are on the crystal's structure and ground state.", "A partly filled 5f shell has several states in r²SCAN, and a calculation can end in one that is up to 0.1 eV per atom above the lowest, with another gap and another ranking of the magnetic orders. In our tests, r²SCAN's volumes for metals with moments on plutonium ran from 6% too small to 10% too large.", "The ground state's moments on plutonium are the spins alone, without the orbital moments that spin–orbit coupling brings. The real moments on plutonium, and their order, may be quite different, and in many such metals they vanish.", "DFT can miss strong correlation in the 5f bands of plutonium, so the real states at the Fermi level may be quite different.", "Without a U, r²SCAN+rVV10 can turn an insulating oxide or halide with moments into a metal.", "r²SCAN+rVV10 can give a metal moments that are too large, or that the real one lacks, and can choose the wrong order."], "caution": "Some of these results are doubtful; see the notes after them.", "values": {"band_gap_eV": 0.0, "gap_of_one_spin_eV": 5.44}, "structure": {"cell": {"a": 7.319, "c": 5.765}, "sites": [["Pu", "3f", 0.3547, 0, 0], ["Br", "3g", 0.3235, 0, 0.5], ["F", "2c", "1/3", "2/3", 0], ["F", "3f", 0.7123, 0, 0]], "relaxed_in": "r²SCAN+rVV10", "starting_structure": "a calculated one from the Alexandria database"}, "ground_state": {"method": "r²SCAN+rVV10", "program": "dft", "energy_above_hull_meV_per_atom": 116, "band_gap_eV": 0.0, "band_gap_with_spin_orbit_eV": 0.0, "magnetic_order": "ferromagnetic", "kind_of_order_is_decided_in_this_method": false}, "notes_on_the_results": {"notes": ["It is a half-metal in HSE06: the minority spin has a gap of 5.44 eV, with the Fermi level about 4.2 eV above the gap's lower edge.", "In r²SCAN+rVV10 it is a half-metal too.", "The remaining notes are on the crystal's structure and ground state.", "The magnetic order is undecided, since the lowest states are too close to rank with confidence."], "on_the_method": {"known_error": "In our tests HSE06 and r²SCAN disagreed on which magnets are half-metals, as on Co₂MnSi and Co₂FeSi, and we have no test of one spin's gap against measurement."}}, "run_times": {"this_property": ["HSE06 single point with band energies (11 atoms, 80 k-points, bands at 7 k-points, spin-polarised): 7.6 min on 16 vCPUs (Intel Xeon).", "HSE06 single point with band energies (11 atoms, 80 k-points, bands at 7 k-points, spin-polarised): 2.7 min on 32 vCPUs (Intel Xeon).", "PBEsol+U single point, 3 runs (11 atoms, 12 k-points, spin-polarised): 16 to 80 s each on 4 vCPUs (Intel Xeon), summing to 2.0 min.", "PBEsol+U search for the lowest filling of the orbitals (11 atoms, 12 k-points, spin-polarised, light settings): 89 s on 4 vCPUs (Intel Xeon).", "Together these used 3.7 vCPU-hours."]}}